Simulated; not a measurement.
{"formula": "Nb3Sn", "space_group": "Pm-3n", "property": "Raman spectrum", "method": {"name": "harmonic modes at Γ, from force constants by displacements in r²SCAN", "program": "The DFT code, with our own scripts for the modes and their symmetries", "known_error": "In our tests on 8 metals, half of 23 measured Raman lines were met within 2.1%, but three were 13 to 15% off."}, "notes": ["The lines' areas aren't calculated.", "Scattering by magnons is left out.", "The k-points can move a metal's low modes far: in our tests a denser mesh raised one by half in one metal, and made a large imaginary one real in another.", "The values leave out spin–orbit coupling."], "caution": "Some of these results are doubtful; see the notes after them.", "values": {"lines_allowed_by_symmetry": 2, "strongest_line_cm-1": null, "strongest_line_percent_of_area": null, "strongest_line_efficiency_1e-9_per_cm_per_sr": null, "total_efficiency_1e-9_per_cm_per_sr": null, "lines": [{"frequency_cm-1": 104, "symmetry": "T2g", "kinetic_energy_and_motion": "Nb 100%"}, {"frequency_cm-1": 165, "symmetry": "Eg", "kinetic_energy_and_motion": "Nb 100%"}], "optical_modes_by_where_symmetry_allows_them": {"Raman": "Eg + T2g", "infrared": "2T1u", "neither Raman nor infrared": "A2g + T1g + 2T2u"}}, "structure": {"cell": {"a": 5.304}, "sites": [["Nb", "6c", 0.25, 0, 0.5], ["Sn", "2a", 0, 0, 0]], "relaxed_in": "r²SCAN", "starting_structure": "a measured one from the Crystallography Open Database"}, "ground_state": {"method": "r²SCAN", "program": "dft", "energy_above_hull_meV_per_atom": 0, "magnetic_order": "ferromagnetic", "kind_of_order_is_decided_in_this_method": false}, "notes_on_the_results": {"notes": ["In frozen waves, with the same functional and other k-points, the mode nearest to the one at 165 cm⁻¹ lies at 152, so that frequency is doubtful.", "In r²SCAN the crystal has no gap, so any laser would be in resonance.", "A separate calculation of its harmonic spectrum, by frozen waves, found no imaginary mode at its own wavevectors.", "The remaining notes are on the crystal's structure and ground state.", "The magnetic order is undecided, since the lowest states are too close to rank with confidence. DFT often gives a metal weak moments that the real one lacks, so this one's may not be real."]}, "run_times": {"this_property": ["r²SCAN finite-difference Γ-point phonons with their ground state (8 atoms, 686 k-points, spin-polarised): 60 s on 16 vCPUs (AMD EPYC)."]}}